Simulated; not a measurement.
{"formula": "TmCr4Al8", "space_group": "I4/mmm", "property": "altermagnetism and spin splitting", "method": {"name": "r²SCAN", "program": "our DFT code", "known_error": "Its classing of a given order agreed with a second analysis for all 137 antiferromagnets in our tests, so it is as sure as the calculated order and structure."}, "notes": ["The class leaves out the moments of the 4f electrons that are held in the core, and so holds only while those have no order of their own.", "The remaining notes are on the crystal's structure and ground state.", "Tm is calculated as trivalent, with its 4f electrons held in the core, so their moment and levels are left out. Its PAW file is pslibrary's, regenerated with an added f projector that was set by agreement with VASP.", "r²SCAN puts the magnetic metals Cr, Fe and Co too low in energy beside many of their compounds, so one that has been made can seem unstable, most of all where that element is among its competing phases.", "r²SCAN can give a metal moments that are too large, or that the real one lacks, and can choose the wrong order."], "structure": {"cell": {"a": 8.976, "c": 5.179}, "sites": [["Tm", "2a", 0, 0, 0], ["Cr", "8f", 0.25, 0.25, 0.25], ["Al", "8i", 0.3479, 0, 0], ["Al", "8j", 0.2754, 0.5, 0]], "relaxed_in": "r²SCAN", "starting_structure": "a calculated one from the Materials Project"}, "values": {"is_altermagnet_without_4f_moments": false, "largest_spin_moment_within_a_sphere_without_4f_moments_μB": 2.86, "best_other_order_less_best_altermagnet_meV_per_magnetic_atom": -206}, "ground_state": {"method": "r²SCAN", "program": "our DFT code", "energy_above_hull_meV_per_atom": 2, "magnetic_order_without_4f_moments": "antiferromagnetic"}, "notes_on_the_results": {"notes": ["In the calculated order, spins are opposed in all of the Cr–Cr pairs at 2.59 Å. The real crystal's pattern can be another.", "It isn't an altermagnet, since a translation takes one spin's atoms to the other's, which makes the two spins' bands the same at every k-point. Of the orders that were searched, the best altermagnet lies 206 meV per Cr higher. That compares the best order of each sort on the structure and k-points of the search's rougher runs, and so leaves out what each gains by relaxing."]}}